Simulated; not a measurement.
{"property": "adsorption energy", "adsorbate": "GeH4", "adsorbate_name": "germane", "adsorbate_formula": "H4Ge", "surface": "a free sheet of graphene", "series": ["Adsorption of the hydrides of Ge, As, Se and Br on a free sheet of graphene, changing the element", "Adsorption of the compounds MH4 on a free sheet of graphene, changing the central atom M", "Adsorption of GeH4 on layered materials, changing the material"], "definition": "The energy of the slab with one adsorbate, less those of the relaxed clean slab and the free adsorbate, so that a negative one means binding. It has no zero-point, thermal or spin–orbit term.", "method": "Plane-wave PAW DFT, with a dipole correction and Gaussian smearing of 0.2 eV, extrapolated to none. r²SCAN+rVV10 relaxed the slabs at a cutoff of 570 eV with a shifted 3×3 mesh. rev-vdW-DF2 and RPBE-D3 are self-consistent single points on those structures, at 510 eV. D3 is the dftd3 library's, with zero damping for RPBE. The free adsorbate is in a box, at Γ with 0.01 eV of smearing. The DFT code's cutoffs are the middle of a smooth edge, and its single points have its search for lower electronic states. The slab's runs have no spin.", "slab": "The sheet has the bulk crystal's lattice, and one atom is held so that it can't drift. Its cell has 50 C, and one adsorbate on one side, which is 0.77 per nm².", "search": "The learned potential PET-MAD with D3 and another learned potential proposed poses from 208 starts and 48 further moves. DFT took a few steps in 9 trials, and went on to relax 4. The search was for the whole molecule, and didn't look for its reactions, whose products may lie much lower. Starts were put in contact, so a barrier may lie between the gas and a structure here.", "known_errors": "Against 9 measured energies of hydrocarbons, N₂ and CO on graphite or graphene, r²SCAN+rVV10 passed our check. It missed them by 0.01 eV on average (3% of their mean), and changes between like cases by 0.02 eV (7%). The other methods' errors in the energies were 6% in rev-vdW-DF2 and 6% in RPBE-D3. None of those adsorbates had Ge, so this case counts as unchecked. In 76 adsorptions of molecules on silicon and, less often, its oxide and nitride, mostly weak ones, the mean differences from our values corrected to CCSD(T) were 8% (0.05 eV) for r²SCAN+rVV10, 10% for rev-vdW-DF2, 12% for ωB97M-V, 15% for RPBE-D3 and 17% for HSE06-D3. In 70 random cases, two searches that were at least as thorough as this one differed by over 0.05 eV in five (by up to 1.2 eV, or about 50%), and in a sixth only one of them found a minimum with the molecule whole. So a lower structure is missed in a few per cent or more. In 25 cases, 1.3 to 2 times the area moved the energy by 0.02 eV on average (1%), and 0.19 at most. In 27 cases on nine crystalline faces, a slab half as thick again moved it by 0.01 eV on average (1%) and 0.08 at most, but on rutile TiO₂(110) the thickness moved it by up to 0.3 eV (12%).", "adsorption_energy_eV": {"r²SCAN+rVV10": -0.21, "rev-vdW-DF2": -0.21, "RPBE-D3": -0.2}, "agreement": "The 3 functionals agree on the sign. They span 0.01 eV, or 5% of r²SCAN+rVV10's value.", "in_r²SCAN+rVV10": {"geometry": {"about": "A bond here is a distance within 0.4 Å of the sum of two covalent radii, or 0.3 Å with H.", "binding": "No atom of it is within bonding distance of the surface, and it has no ordinary hydrogen bond.", "pair_that_comes_nearest_to_a_bond_ang": {"adsorbate Ge to surface C": 3.48}, "height_of_its_lowest_Ge_over_the_outermost_C_ang": 3.46, "its_most_changed_bonds_free_and_adsorbed_ang": {"Ge–H": [[1.519, 1.522], [1.519, 1.522], [1.519, 1.521], [1.52, 1.522]]}, "largest_move_in_the_slab_but_for_H_ang": {"C": 0.04}, "shortest_distance_to_its_periodic_images_ang": 9.79}, "parts_of_the_energy_eV": {"straining_the_slab": 0.0, "straining_the_adsorbate": 0.0, "joining_the_two_in_those_shapes": -0.21}, "rVV10's_term_within_the_whole_eV": -0.13, "bader_charges_e": {"net_on_the_adsorbate's_atoms": 0.0}, "dipole_of_the_free_adsorbate_debye": 0.0, "work_function_clean_and_covered_eV": [4.27, 4.3], "vibrations": {"about": "Harmonic and unscaled. The slab is fixed. Modes against the surface are rough, and those under 100 cm⁻¹ aren't listed.", "free_per_cm": [2177, 2176, 2176, 2163, 942, 941, 822, 820, 820], "adsorbed_per_cm": [2167, 2165, 2165, 2152, 938, 938, 823, 817, 816, 158, 158], "change_of_zero_point_energy_on_adsorption_eV": 0.03}, "structure": {"about": "In Å, from the slab's nearest atom, with z along the outward normal.", "cell_ang": [[12.274, 0.0, 0.0], [-6.137, 10.629, 0.0], [0.0, 0.0, 17.0]], "adsorbate": ["Ge 2.41 1.42 3.47", "H 2.40 1.42 4.99", "H 2.40 2.85 2.96", "H 1.18 0.69 2.95", "H 3.67 0.71 2.97"], "nearest_atoms_of_the_slab": ["C 0.00 0.00 0.00", "C 1.23 3.54 0.00", "C 0.00 1.42 0.00", "C 1.23 -0.71 0.00", "C 2.45 4.25 0.00", "C 1.23 2.13 -0.01", "C 3.68 -0.71 0.00", "C 2.45 0.00 -0.01", "C 4.91 0.00 0.00", "C 2.45 1.42 -0.01", "C 3.68 2.13 -0.01", "C 4.91 1.42 0.00", "C 3.68 3.54 0.00"]}}, "orbital_levels_from_the_vacuum_eV": {"about": "An empty level within 1.2 eV of the vacuum is left out.", "r²SCAN+rVV10": {"free_adsorbate": {"highest_filled": -8.66}}}, "runs_below": "They are those on the slab with its adsorbate, and any that ran out of memory. The references' had like inputs, and are left out with their warnings. The first steps were stopped after six on purpose, which the DFT code can call a failure.", "run_times": ["relaxations with a learned potential, and not DFT (55 atoms): 15 s on one shared H100.", "search for poses with the learned potential PET-MAD-S 1.6.0 and D3 (55 atoms): 643 s on 16 vCPUs (AMD EPYC).", "r²SCAN+rVV10 first steps from several poses in the DFT code, 3 runs (55 atoms): 76 to 310 s each on 8 vCPUs (AMD EPYC).", "r²SCAN+rVV10 relaxation, 4 runs (55 atoms): 29 to 379 s each on 8 vCPUs (AMD EPYC, Intel Xeon).", "r²SCAN+rVV10 forces at displaced structures, for vibrations, in the DFT code (55 atoms): 1,371 s on 8 vCPUs (Intel Xeon).", "r²SCAN+rVV10 single point (55 atoms): 88 s on 8 vCPUs (AMD EPYC).", "rev-vdW-DF2 and RPBE single points (55 atoms): 88 s on 8 vCPUs (Intel Xeon)."]}